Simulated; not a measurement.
{"formula": "MgO", "crystal": "MgO", "space_group": "Fm-3m", "property": "how much a point defect lowers the lattice thermal conductivity", "of": {"defect": "N on O's site", "site": "4b (0.5, 0.5, 0.5)", "charge": -1, "unpaired_electrons": 0, "guest's_distance_from_that_site_in_r²SCAN_Å": 0.0, "masses_amu": {"N": 14.0, "O": 16.0}, "1e20_per_cm3_as_percent_of_the_atoms": 0.092}, "series": ["Defects on O's site in MgO, at a charge of −1, as scatterers of heat", "N on O's site in MgO, at each charge, as a scatterer of heat", "N on O's site in different crystals, at a charge of −1, as a scatterer of heat"], "method": {"programs": "VASP 6.6.1 for the forces, phono3py 4.13 for three-phonon scattering and the Boltzmann equation, FourPhonon 1.3 for four-phonon scattering, and our own scripts for the sum over the three lowest branches, isotope scattering (by Tamura's formula), relaxations, force constants and T-matrix", "steps": ["The defect's spin and starting structure were taken from a separate search of ours in VASP, among several structures. By that search's energies in r²SCAN, set against HSE06's band edges, this is its stable charge for Fermi levels from 2.63 to 6.54 eV above the valence-band top, in a gap of 6.54 eV.", "It was relaxed in r²SCAN in supercells of 64 and 216 sites, and from r²SCAN's structure in HSE06 and in PBEsol in 64, each at that method's own lattice constants, in a uniform background charge. Since one k-point can distort a defect in the small supercell, r²SCAN relaxed it there with 4 symmetric ones, and the force that one alone then leaves was taken out of the other two methods' relaxations. Its distances and stretching constants are given for the large supercell in r²SCAN, and for the small one in the other two.", "In each of those, force constants were calculated for the guest and its first neighbours, and for any far-moved or spin-bearing atoms and their neighbours, by moves of ±0.02 Å, with symmetry used for equivalent atoms. In r²SCAN's small supercell that was done for the nearest 19 atoms, out to about the second neighbours, and every method takes the outer ones' part from there. HSE06 and PBEsol take the change from the small supercell to the large one from r²SCAN. Further out, to about 8 Å, the change in the force constants comes from the defect's strain and the pure crystal's third-order constants.", "Each phonon's rate of scattering is the T-matrix's, which holds to all orders for one defect in an endless crystal (after Mingo and others, 2010). It's averaged over the defect's orientations, multiplied by the concentration, and added to the phonon's other rates. A rate that is given for a frequency is a weighted mean over the phonons within about 12% of it, each scaled to it as the fourth power (or within about 20% and as the square, for the pure crystal's). So near a sharp resonance it can be far from the rate at that very frequency. Mass and bonds interfere, so their separate parts don't add up to the whole. A resonance here is a frequency at which one scattering channel's phase shift rises through an odd multiple of π/2, where that channel scatters as strongly as it can. It may be sharp or very broad, and is counted only if the shift goes on by at least 0.1π before it falls back. The shifts are found with the crystal's spectrum smoothed over about 0.2% of its highest frequency, so a resonance that needs a sharper feature of that spectrum, such as a flat band's edge, isn't counted. In 200 tests on coarser grids of frequencies and wavevectors, 96% gave the same result within 3%. In the others the lowest resonance moved by up to 60%, or was found on only one grid.", "The pure crystal was relaxed in each method, at 0 K and with no thermal expansion. HSE06's was relaxed in r²SCAN with the hybrid's change in the forces and stress added, as found in a supercell of 64 atoms.", "Its harmonic force constants come from moving each atom by ±0.02 Å, in r²SCAN in a supercell of 216 atoms. HSE06's and PBEsol's are those, plus the method's own difference from r²SCAN in 64 atoms. Each supercell has one k-point, away from Γ, and a cutoff of 420 eV. The dipoles' long-range part has VASP's Born charges in PBEsol, and the electronic permittivity in r²SCAN from our DFT code. It's multiplied by 1.01 in HSE06 and 0.92 in PBEsol, as fitted to their distant force constants.", "Its third- and fourth-order constants were fitted to the forces in small, randomly shaken supercells, in r²SCAN and in PBEsol. HSE06 has no fit of its own. It takes r²SCAN's, with the third order multiplied by 0.98, the ratio of the two methods' cubic forces in one shaken supercell.", "The conductivity is the lattice's alone, with three-phonon, four-phonon and natural isotope scattering, and is a mean over directions unless one is named. Relaxation times were summed over a mesh of 29,791 wavevectors, except in the three lowest branches, which our own script summed over 6,000 distinct ones that crowd towards Γ. There the three- and four-phonon rates are interpolated, with the three-phonon ones near Γ calculated on meshes two and four times as fine. For longer waves than were calculated, both are taken to fall as the square of the frequency. What the full solution of the Boltzmann equation adds to the relaxation times' result was taken from a mesh of 9,261 wavevectors, and the tunnelling between branches was added."], "known_error": "This method missed our pass mark against measurements at 300 K. For 11 impurities that give few free carriers, r²SCAN's added thermal resistivity is typically off by a factor of 1.6, either way, where the mark was 1.5. The worst three are off by 2.5 to 3, and the conductivity itself typically by 22%. Of 21 pairs of their samples that differ clearly, 15 are in the right order. A twelfth impurity gave no result. No oxide is in that check. It's much worse for dopants that give free carriers. For five in Si, 3C-SiC and GaN, the measured added resistivity is typically four times r²SCAN's, and can be far more, probably because the carriers' own scattering is left out. So these values aren't those of a crystal with that many free carriers. The change in the force constants is cut off beyond the nearest atoms, in every method alike. Against r²SCAN's own forces for a frozen sound wave, on ten dopants, that put the bonds' part of the scattering off by about 10% in the middle of the acoustic band, and by a typical factor of 1.5 (2.7 at worst) at the lowest frequencies tested, either way. Against published calculations of 12 defects, r²SCAN's added resistivity is within 40% for nine. For three shallow dopants it's about two to four times smaller than theirs, which we haven't explained."}, "results": {"r²SCAN": {"mean_conductivity_at_300_K_without_free_carriers_W_per_m_K": {"pure": 50.4, "1e17 per cm³": 50.4, "1e18 per cm³": 50.3, "1e19 per cm³": 50.1, "1e20 per cm³": 47.7, "1e21 per cm³": 36.9}, "defects_per_cm3_that_lower_it_by": {"a tenth": 2.2e+20, "half": "over 1e21"}, "with_1e20_defects_per_cm3": {"fall_at_300_K_percent": 5.2, "added_thermal_resistivity_at_300_K_m_K_per_kW": 1.1, "conductivity_at_300_K_with_part_of_the_scattering_W_per_m_K": {"the change of mass alone": 50.3, "the change of the bonds alone": 47.7}, "other_conductivities_W_per_m_K": {"at 200 K": {"pure": 81.8, "with_defects": 75.9}, "at 400 K": {"pure": 36.0, "with_defects": 34.6}, "at 600 K": {"pure": 22.3, "with_defects": 21.8}, "with boundaries that limit free paths to 20 nm, at 300 K": {"pure": 19.7, "with_defects": 18.7}, "with boundaries that limit free paths to 100 nm, at 300 K": {"pure": 32.9, "with_defects": 30.9}, "with boundaries that limit free paths to 1000 nm, at 300 K": {"pure": 44.2, "with_defects": 41.7}}, "below_which_half_of_the_heat_is_carried_by_relaxation_times_at_300_K": {"frequency_THz": {"pure": 6.9}, "free_path_nm": {"pure": 33}}, "mean_scattering_rates_of_phonons_at_300_K_per_ns": {"2 THz": {"by_the_defects": 0.0067, "by_their_mass_alone": 0.00055, "by_their_bonds_alone": 0.0085, "in_the_pure_crystal": 55}, "3 THz": {"by_the_defects": 0.1, "by_their_mass_alone": 0.0026, "by_their_bonds_alone": 0.12, "in_the_pure_crystal": 140}, "4 THz": {"by_the_defects": 0.54, "by_their_mass_alone": 0.0078, "by_their_bonds_alone": 0.62, "in_the_pure_crystal": 300}, "6 THz": {"by_the_defects": 4.9, "by_their_mass_alone": 0.033, "by_their_bonds_alone": 5.5, "in_the_pure_crystal": 330}, "8 THz": {"by_the_defects": 31, "by_their_mass_alone": 0.05, "by_their_bonds_alone": 32, "in_the_pure_crystal": 370}, "12 THz": {"by_the_defects": 61, "by_their_mass_alone": 3.4, "by_their_bonds_alone": 62, "in_the_pure_crystal": 540}}}, "lowest_resonance": {"frequency_THz": 9.7}, "the_guest's_neighbours": [{"to": "6 Mg", "distance_Å": 2.05, "stretching_constant_eV_per_Å2": 4.7}], "O's_neighbours_in_the_pure_crystal": [{"to": "6 Mg", "distance_Å": 2.1, "stretching_constant_eV_per_Å2": 1.4}], "principal_stiffnesses_against_moving_that_atom_alone_eV_per_Å2": {"N": [19.6, 19.6, 19.6], "O in the pure crystal": [12.7, 12.7, 12.7]}}, "HSE06": {"mean_conductivity_at_300_K_without_free_carriers_W_per_m_K": {"pure": 51.2, "1e17 per cm³": 51.2, "1e18 per cm³": 51.2, "1e19 per cm³": 50.9, "1e20 per cm³": 48.4, "1e21 per cm³": 37.1}, "defects_per_cm3_that_lower_it_by": {"a tenth": 2e+20, "half": "over 1e21"}, "with_1e20_defects_per_cm3": {"fall_at_300_K_percent": 5.5, "added_thermal_resistivity_at_300_K_m_K_per_kW": 1.1, "conductivity_at_300_K_with_part_of_the_scattering_W_per_m_K": {"the change of mass alone": 51.1, "the change of the bonds alone": 48.3}, "other_conductivities_W_per_m_K": {"at 200 K": {"pure": 83.3, "with_defects": 77.0}, "at 400 K": {"pure": 36.7, "with_defects": 35.2}, "at 600 K": {"pure": 22.6, "with_defects": 22.1}, "with boundaries that limit free paths to 20 nm, at 300 K": {"pure": 19.8, "with_defects": 18.7}, "with boundaries that limit free paths to 100 nm, at 300 K": {"pure": 33.2, "with_defects": 31.0}, "with boundaries that limit free paths to 1000 nm, at 300 K": {"pure": 44.8, "with_defects": 42.1}}, "below_which_half_of_the_heat_is_carried_by_relaxation_times_at_300_K": {"frequency_THz": {"pure": 6.8}, "free_path_nm": {"pure": 34}}, "mean_scattering_rates_of_phonons_at_300_K_per_ns": {"2 THz": {"by_the_defects": 0.0051, "by_their_mass_alone": 0.00056, "by_their_bonds_alone": 0.0073, "in_the_pure_crystal": 53}, "3 THz": {"by_the_defects": 0.1, "by_their_mass_alone": 0.0027, "by_their_bonds_alone": 0.12, "in_the_pure_crystal": 130}, "4 THz": {"by_the_defects": 0.62, "by_their_mass_alone": 0.008, "by_their_bonds_alone": 0.73, "in_the_pure_crystal": 290}, "6 THz": {"by_the_defects": 6.2, "by_their_mass_alone": 0.033, "by_their_bonds_alone": 7.0, "in_the_pure_crystal": 330}, "8 THz": {"by_the_defects": 34, "by_their_mass_alone": 0.05, "by_their_bonds_alone": 35, "in_the_pure_crystal": 370}, "12 THz": {"by_the_defects": 67, "by_their_mass_alone": 3.4, "by_their_bonds_alone": 67, "in_the_pure_crystal": 540}}}, "lowest_resonance": {"frequency_THz": 9.7}, "the_guest's_neighbours": [{"to": "6 Mg", "distance_Å": 2.05, "stretching_constant_eV_per_Å2": 4.5}], "O's_neighbours_in_the_pure_crystal": [{"to": "6 Mg", "distance_Å": 2.1, "stretching_constant_eV_per_Å2": 1.3}], "principal_stiffnesses_against_moving_that_atom_alone_eV_per_Å2": {"N": [19.8, 19.8, 19.8], "O in the pure crystal": [12.8, 12.8, 12.8]}}, "PBEsol": {"mean_conductivity_at_300_K_without_free_carriers_W_per_m_K": {"pure": 50.5, "1e17 per cm³": 50.5, "1e18 per cm³": 50.5, "1e19 per cm³": 50.2, "1e20 per cm³": 47.5, "1e21 per cm³": 35.7}, "defects_per_cm3_that_lower_it_by": {"a tenth": 1.9e+20, "half": "over 1e21"}, "with_1e20_defects_per_cm3": {"fall_at_300_K_percent": 6.0, "added_thermal_resistivity_at_300_K_m_K_per_kW": 1.3, "conductivity_at_300_K_with_part_of_the_scattering_W_per_m_K": {"the change of mass alone": 50.5, "the change of the bonds alone": 47.4}, "other_conductivities_W_per_m_K": {"at 200 K": {"pure": 81.1, "with_defects": 74.5}, "at 400 K": {"pure": 36.2, "with_defects": 34.6}, "at 600 K": {"pure": 22.3, "with_defects": 21.7}, "with boundaries that limit free paths to 20 nm, at 300 K": {"pure": 20.0, "with_defects": 18.9}, "with boundaries that limit free paths to 100 nm, at 300 K": {"pure": 33.5, "with_defects": 31.2}, "with boundaries that limit free paths to 1000 nm, at 300 K": {"pure": 44.8, "with_defects": 41.8}}, "below_which_half_of_the_heat_is_carried_by_relaxation_times_at_300_K": {"frequency_THz": {"pure": 6.9}, "free_path_nm": {"pure": 30}}, "mean_scattering_rates_of_phonons_at_300_K_per_ns": {"2 THz": {"by_the_defects": 0.0059, "by_their_mass_alone": 0.00061, "by_their_bonds_alone": 0.0083, "in_the_pure_crystal": 55}, "3 THz": {"by_the_defects": 0.11, "by_their_mass_alone": 0.0029, "by_their_bonds_alone": 0.13, "in_the_pure_crystal": 150}, "4 THz": {"by_the_defects": 0.65, "by_their_mass_alone": 0.0087, "by_their_bonds_alone": 0.76, "in_the_pure_crystal": 290}, "6 THz": {"by_the_defects": 6.5, "by_their_mass_alone": 0.037, "by_their_bonds_alone": 7.3, "in_the_pure_crystal": 310}, "8 THz": {"by_the_defects": 34, "by_their_mass_alone": 0.057, "by_their_bonds_alone": 35, "in_the_pure_crystal": 350}, "12 THz": {"by_the_defects": 74, "by_their_mass_alone": 3.9, "by_their_bonds_alone": 74, "in_the_pure_crystal": 550}}}, "lowest_resonance": {"frequency_THz": 9.5}, "the_guest's_neighbours": [{"to": "6 Mg", "distance_Å": 2.06, "stretching_constant_eV_per_Å2": 4.4}], "O's_neighbours_in_the_pure_crystal": [{"to": "6 Mg", "distance_Å": 2.1, "stretching_constant_eV_per_Å2": 1.3}], "principal_stiffnesses_against_moving_that_atom_alone_eV_per_Å2": {"N": [18.4, 18.4, 18.4], "O in the pure crystal": [11.9, 11.9, 11.9]}}}, "agreement": "At 300 K, 1e20 of these defects per cm³ lower the mean conductivity by 5.2% in r²SCAN, 5.5% in HSE06 and 6% in PBEsol. So the methods agree closely on the added resistivity, whose largest value is 1.15 times the smallest. Beside that of the O that it replaces, the guest's mean stiffness is 54% higher in r²SCAN, 55% higher in HSE06 and 55% higher in PBEsol. In every method the change of the bonds alone scatters more than that of mass. The lowest resonance is at 9.7 THz in r²SCAN, 9.7 THz in HSE06 and 9.5 THz in PBEsol.", "structure": {"host": {"cell_in_Å": {"r²SCAN": {"a": 4.193}, "HSE06": {"a": 4.197}, "PBEsol": {"a": 4.208}}, "sites_in_r²SCAN": [["Mg", "4a", 0.0, 0.0, 0.0], ["O", "4b", 0.5, 0.5, 0.5]], "starting_structure": "a measured one from the Crystallography Open Database"}, "the_guest's_place_in_r²SCAN_as_fractions_of_the_cell": [0.5, 0.5, 0.5], "nearby_atoms_in_r²SCAN_in_Å_from_the_guest_with_x_along_a_and_y_in_the_plane_of_a_and_b": [["N", 0.0, 0.0, 0.0], ["Mg", 0.0, 0.0, -2.05], ["Mg", 0.0, -2.05, 0.0], ["Mg", 2.05, 0.0, 0.0], ["Mg", 0.0, 0.0, 2.05], ["Mg", -2.05, 0.0, 0.0], ["Mg", 0.0, 2.05, 0.0], ["O", 2.13, 2.13, 0.0], ["O", -2.13, -2.13, 0.0], ["O", -2.13, 0.0, -2.13], ["O", 0.0, -2.13, 2.13], ["O", 2.13, -2.13, 0.0], ["O", 0.0, -2.13, -2.13], ["O", -2.13, 2.13, 0.0], ["O", -2.13, 0.0, 2.13], ["O", 0.0, 2.13, -2.13], ["O", 2.13, 0.0, 2.13], ["O", 2.13, 0.0, -2.13], ["O", 0.0, 2.13, 2.13]]}, "notes": {"on all the methods": ["These values are for this defect alone, spread at random, with no clusters or precipitates. The higher concentrations may be far more than the crystal can dissolve.", "A charged defect comes with free carriers or with other defects that balance its charge, and their own scattering is left out, as is any heat that carriers conduct. For a shallow dopant, the free carriers can scatter more than the dopant does.", "The charge's pull on the ions is included only within the supercell. In 16 tests in r²SCAN, carrying it on to 11 Å by Coulomb's law typically raised the added resistivity by about 10% (from −4 to +21%), so it's probably a little low here, unless other charges screen that pull. The rates at the lowest frequencies typically rose by half, and at most nearly threefold, while some others fell. In 56 more tests it moved the lowest resonance by over 10% in about a tenth, and at most by a factor of two.", "Spin–orbit coupling is left out.", "In r²SCAN, the added resistivity at 1e20 per cm³ changes by 0.73% without the finest mesh of wavevectors, by relaxation times, and by 2.2% if the second neighbours' own force constants come from the strain alone.", "The pure crystal's own force constants and scattering rates were calculated once beforehand, in 138 core-hours, which the runs below leave out.", "VASP prints its BRMIX warning once in a charged cell's first, rough run, since that starts from neutral atoms' density. That one is harmless."]}, "run_times": ["r²SCAN relaxation in VASP, 2 runs (64 to 216 atoms): 164 to 692 s each on 32 vCPUs (AMD EPYC, Intel Xeon).", "r²SCAN relaxation in VASP (64 atoms): 61 s on 16 vCPUs (AMD EPYC).", "r²SCAN force constants in VASP (64 atoms): 631 s on 16 vCPUs (Intel Xeon).", "the change in the force constants, and the supercell's stability, 4 runs: 1 to 3 s each on 4 vCPUs (AMD EPYC, Intel Xeon).", "r²SCAN force constants in VASP (216 atoms): 2,389 s on 32 vCPUs (AMD EPYC).", "the T-matrix, and the Boltzmann equation in phono3py, 3 runs: 257 to 402 s each on 16 vCPUs (AMD EPYC, Intel Xeon).", "the scattering's phase shifts, for any resonances, 3 runs: 62 to 95 s each on 16 vCPUs (AMD EPYC).", "HSE06 relaxation in VASP (64 atoms): 109 s on 16 vCPUs (AMD EPYC).", "HSE06 force constants in VASP (64 atoms): 836 s on 16 vCPUs (Intel Xeon).", "PBEsol relaxation in VASP (64 atoms): 52 s on 16 vCPUs (AMD EPYC).", "PBEsol force constants in VASP (64 atoms): 131 s on 16 vCPUs (Intel Xeon)."]}